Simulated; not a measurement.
{"formula": "Zn0.625Cd0.375Te", "space_group": "P6_3mc", "property": "random alloy", "of": {"alloy": "Zn1-xCdxTe", "x": 0.375}, "method": {"name": "r²SCAN+rVV10 on a special quasirandom cell of 80 atoms, at 0 K and without the entropy of mixing; the gap is HSE06's without spin–orbit coupling, self-consistent on one k-point, plus what a dense mesh adds in the end members, and with degenerate band edges averaged", "program": "The DFT code, and icet 4.0 for the arrangement", "known_error": "In our tests on 14 alloys of tetrahedral semiconductors, the gap (with spin–orbit coupling, where that was calculated) was on average 0.2 eV narrower than the measured one (mostly at low temperature); outside the nitrides the bowing was on average 0.1 eV off, and usually too small; and six alloys' interaction parameters lay on average 0.03 eV from those fitted to phase diagrams, usually above."}, "notes": ["The gap with spin–orbit coupling is HSE06's, less the 0.27 eV that the coupling takes from the end members' gaps in r²SCAN+rVV10, in proportion.", "The distances are means over each shared site's 4 nearest atoms.", "The formation energy is relative to hcp Zn, hcp Cd and trigonal Te."], "values": {"band_gap_eV": 1.99, "band_gap_with_spin_orbit_eV": 1.72, "gap_type": "direct", "valence_top_at": "Γ", "conduction_bottom_at": "Γ", "bowing_at_this_x_eV": 0.35, "end_members_gaps_in_this_structure_eV": {"ZnTe": 2.35, "CdTe": 1.61}, "mixing_energy_meV_per_atom": 10.1, "interaction_parameter_eV_per_shared_site": 0.086, "formation_energy_eV_per_atom": -0.513, "density_g_per_cm3": 5.75, "volume_Å3_per_atom": 30.42, "volume_above_vegards_law_percent": -0.2, "mean_nearest_neighbour_distances_Å": {"Zn–Te": 2.65, "Cd–Te": 2.8}}, "structure": {"cell": {"a": 4.403, "c": 7.249}, "sites": [[{"Zn": 0.625, "Cd": 0.375}, "2b", "1/3", "2/3", 0], ["Te", "2b", "1/3", "2/3", 0.3735]], "relaxed_in": "r²SCAN+rVV10", "starting_structure": "one between the relaxed ZnTe and CdTe, both begun in the structure of ZnTe, which is a measured one from the Crystallography Open Database"}, "ground_state": {"method": "r²SCAN+rVV10", "program": "dft", "energy_above_hull_meV_per_atom": 15}, "notes_on_the_results": {"notes": ["Among measured and predicted phases the hull is of ZnTe (F-43m) and CdTe (F-43m), and lies 5 meV per atom below the end members in this structure, from which the mixing energy is taken.", "The structure is the supercell's average, in ZnTe's symmetry, and the atoms lie up to 0.22 Å from its sites. A learned potential took the relaxation's first steps, and DFT finished it."]}, "run_times": {"this_property": ["r²SCAN+rVV10 single point, 3 runs (4 atoms): from 4 s (108 k-points, spin-polarised) to 5 s (75 k-points) on 4 vCPUs (AMD EPYC), summing to 14 s.", "r²SCAN+rVV10 relaxation (4 atoms, 108 k-points, 5 steps): 7 s on 4 vCPUs (AMD EPYC 9R45).", "r²SCAN+rVV10 single point with band energies, 2 runs (4 atoms, 108 k-points): 5 s (bands at 3 k-points) and 8 s (bands at 64 k-points) on 4 vCPUs (AMD EPYC).", "r²SCAN+rVV10+SOC single point with band energies (4 atoms, 75 k-points, bands at 8 k-points): 9 s on 4 vCPUs (AMD EPYC).", "r²SCAN+rVV10+SOC single point with band energies (4 atoms, 75 k-points, with a search for the band edges over many further k-points): 5 s on 16 vCPUs (AMD EPYC).", "The learned potential PET-MAD, first guess at the structure, which DFT may not use (4 atoms): 17 s on 4 vCPUs (AMD EPYC).", "r²SCAN+rVV10 single point, 4 runs (4 atoms): from 8 s (75 k-points, spin-polarised) to 16 s (160 k-points) on 4 vCPUs (AMD EPYC), summing to 45 s.", "r²SCAN+rVV10 relaxation (4 atoms, 75 k-points, 5 steps): 10 s on 4 vCPUs (AMD EPYC).", "r²SCAN+rVV10 relaxation (80 atoms, 2×2×2 k-mesh, 4 steps): 2.0 min on 16 vCPUs (AMD EPYC).", "r²SCAN+rVV10 single point with band energies, 4 runs (4 atoms): from 6 s (75 k-points, bands at 3 k-points) to 10 s (75 k-points, bands at 60 k-points) on 4 vCPUs (AMD EPYC), summing to 30 s.", "r²SCAN+rVV10 single point with band energies (80 atoms, 1 k-point, bands at 1 k-point): 27 s on 16 vCPUs (AMD EPYC).", "The learned potential PET-MAD, relaxations of the shaken end members, with the choice of their supercell (80 atoms): 55 s on 4 vCPUs (AMD EPYC).", "HSE06 single point with band energies, 4 runs (4 atoms, bands at 3 k-points): from 11 s (108 k-points) to 21 s (144 k-points) on 16 vCPUs (AMD EPYC), summing to 63 s.", "icet and the learned potential PET-MAD, search for a special quasirandom structure, and its relaxation to start DFT from (80 atoms): 43 s on 4 vCPUs (AMD EPYC).", "r²SCAN+rVV10+SOC single point with band energies, 2 runs (4 atoms, 20 k-points, bands at 3 k-points): 12 to 17 s each on 4 vCPUs (AMD EPYC).", "HSE06 single point with unfolded bands (80 atoms, 1 k-point, bands at 1 k-point): 18 min on 32 vCPUs (AMD EPYC).", "Together these used 11 vCPU-hours.", "Of these, the runs added for a random alloy's supercell (methods run: r²SCAN+rVV10, a learned potential, HSE06, r²SCAN+rVV10+SOC) used 11 vCPU-hours.", "A calculation may also rest on runs that weren't added for it.", "Its runs, timed or not, include those on its pure end members."]}}